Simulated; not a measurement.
{"formula": "ScAuGa", "space_group": "P-6m2", "property": "relaxed structure and formation energy", "method": {"name": "r²SCAN", "program": "our DFT code", "known_error": "On alloys and other crystals with few anions or none in our tests, it missed measured formation enthalpies by 0.05 eV per atom and volumes by 1.5% on average. Its competing phases and elements may have used any of our builds. Put on one zero, their energies agreed within 0.13 meV per atom in nine of ten, but about one magnetic run in fifty ended in another state."}, "notes": ["A learned potential took the relaxation's first steps, and DFT finished it. No distortion of lower symmetry was looked for, except any that an order of spins or orbitals brings, so the crystal may be unstable against one.", "The values with spin–orbit coupling rest on a further run, with no atom moved. All the others leave it out. In our tests on six compounds, our DFT code and VASP differed by 0.01 eV per atom on average in the coupling's effect on the formation energy.", "The hull is built from a list of measured and predicted phases of these elements, in the same method. Most of those were relaxed by a learned potential and then loosely by DFT, which in a few left the potential's cell as it was.", "In our tests the cohesive energies of 22 transition metals missed by 0.4 eV per atom on average, and a compound carries its elements' errors in proportion.", "The states at the Fermi level are averaged over about 0.1 eV.", "A label such as Sc1 counts that element's sites, in the structure's order.", "The formation energy is relative to hcp Sc (ferromagnetic in r²SCAN, unlike the real metal; the moments lower that metal by about 40 meV per Sc atom), fcc Au and α-Ga."], "structure": {"cell": {"a": 4.393, "c": 6.575}, "sites": [["Sc", "1a", 0, 0, 0], ["Sc", "1b", 0, 0, 0.5], ["Au", "2h", "1/3", "2/3", 0.2355], ["Ga", "2i", "2/3", "1/3", 0.2867]], "relaxed_in": "r²SCAN", "before_relaxation": {"source": "a calculated one, made by putting other elements into a structure from the Materials Project or the Crystallography Open Database and relaxing it with the learned potential PET-OMat", "space_group": "P-6m2", "cell": {"a": 4.434, "c": 6.603}, "sites": [["Sc", "1a", 0, 0, 0], ["Sc", "1b", 0, 0, 0.5], ["Au", "2h", "1/3", "2/3", 0.2368], ["Ga", "2i", "2/3", "1/3", 0.2858]]}}, "values": {"formation_energy_eV_per_atom": -0.804, "energy_above_hull_meV_per_atom": 0, "cohesive_energy_eV_per_atom": 4.23, "band_gap_eV": 0.0, "states_at_fermi_level_per_eV_per_atom": 0.3, "unenhanced_sommerfeld_coefficient_mJ_per_K2_per_mol_of_atoms": 0.71, "density_g_per_cm3": 9.42, "volume_Å3_per_atom": 18.32, "magnetic_order": "none", "formation_energy_with_spin_orbit_eV_per_atom": -0.832, "band_gap_with_spin_orbit_eV": 0.0, "states_at_fermi_level_with_spin_orbit_per_eV_per_atom": 0.3, "dimensions_of_bonding": 3, "is_polar": false, "nearest_neighbours_Å": {"Au–Ga": 2.56, "Sc–Ga": 2.9, "Sc–Au": 2.97}, "neighbours": {"Sc1": "6 Au at 2.97 Å, 6 Ga at 3.16 Å and 2 Sc at 3.29 Å", "Sc2": "6 Ga at 2.90 Å, 6 Au at 3.08 Å and 2 Sc at 3.29 Å", "Au": "3 Ga at 2.56 Å, 6 Sc (3 at 2.97 and 3 at 3.08 Å) and 1 Au at 3.10 Å", "Ga": "3 Au at 2.56 Å, 1 Ga at 2.80 Å and 6 Sc (3 at 2.90 and 3 at 3.16 Å)"}, "lowest_mixture_of_other_formulas": [{"formula": "Sc2AuGa3", "space_group": "P3m1", "share_of_atoms": 0.667, "formation_energy_eV_per_atom": -0.734, "structure_is_by_analogy": true}, {"formula": "ScAu2", "space_group": "I4/mmm", "share_of_atoms": 0.333, "formation_energy_eV_per_atom": -0.874, "structure_is_from": "the Materials Project"}], "energy_above_that_mixture_meV_per_atom": -23}, "notes_on_the_results": {"notes": ["Another structure of this formula, one built by analogy with a form of ScCuGa, in space group Imm2, lies 2 meV per atom below the crystal, which counts as a tie, and has nearly the same volume.", "No lower state came from starting with parallel or opposed spins."]}, "run_times": {"relaxation_and_ground_state": ["The learned potential PET-MAD, first guess at the structure, which DFT may not use (6 atoms): 10 s on 4 vCPUs (Intel Xeon).", "Our DFT code, r²SCAN single point, 9 runs: from 8 s (6 atoms, 384 k-points, light settings) to 20 s (12 atoms, 192 k-points, spin-polarised, light settings) on 4 vCPUs (AMD EPYC), summing to 1.9 min.", "Our DFT code, r²SCAN single point, 3 runs (12 atoms, spin-polarised, light settings): from 14 s (192 k-points) to 18 s (256 k-points) on 16 vCPUs (AMD EPYC), summing to 48 s.", "Our DFT code, r²SCAN relaxation (6 atoms, 486 k-points, 6 steps): 22 s on 4 vCPUs (AMD EPYC).", "Our DFT code, r²SCAN relaxation (6 atoms, 968 k-points, 5 steps): 9 s on 16 vCPUs (AMD EPYC).", "Our DFT code, r²SCAN single point with band energies (6 atoms, 486 k-points, bands at 174 k-points): 19 s on 4 vCPUs (AMD EPYC).", "Our DFT code, r²SCAN single point with density of states (6 atoms, 245 k-points, 1,960-point k-mesh for the density of states): 16 s on 4 vCPUs (AMD EPYC).", "Our DFT code, r²SCAN+SOC single point with density of states (6 atoms, 245 k-points, 1,960-point k-mesh for the density of states): 20 s on 16 vCPUs (AMD EPYC).", "Together these used 32 vCPU-minutes."]}}